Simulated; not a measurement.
{"formula": "Al7BN8", "space_group": "Cm", "property": "point defect", "of": {"defect": "Hf on Al's site", "site": ["Al", "4b", 0.3422, 0.2446, 0.1726]}, "method": {"name": "HSE06 supercell at one k-point, with the atoms relaxed from where r²SCAN left them after a search in PBEsol, and corrected for its size, with r²SCAN's changes of energy in a larger supercell of 240 atoms", "program": "VASP 6.6.1, with our DFT code for the band gap and the permittivities, and pydefect 0.10.1 for the correction", "known_error": "Twenty donors' levels were 0.13 eV from measured ones on average, but the eight deeper than 0.1 eV were 0.3 off and the worst 1.2; those tests had no larger supercell and no relaxation in the hybrid. This method failed a later check on impurities of many sorts, though it would have passed without the cases in Ge. It missed 11 of 52 measured levels, and we allowed at most a fifth. With each missed one put at a band edge, it was off by 17% of the gap on average, and a guess of mid-gap by 24%. That leaves out 54 more, which it hadn't settled or hadn't been run for. Of the 33 in hosts other than Ge it missed 2, and was off by 9%, against that guess's 24%."}, "notes": ["Each charge's spin was chosen at a k-point that splits degenerate levels, and in PBEsol unless another came close there, so a higher one may be the true one. Only the nearest neighbours are listed, so longer bonds may be left out. An element's sites are numbered in the order in which the structure lists them.", "Spin–orbit coupling is left out, though it is strong in the 5d shell of Hf, so any level or spin that involves that shell is less sure.", "The remaining notes are on the crystal's structure and ground state.", "The gap in r²SCAN is typically 20 to 30% too narrow, by our tests."], "caution": "Some of these results are doubtful; see the notes after them.", "structure": {"cell": {"a": 9.765, "b": 6.091, "c": 7.182, "beta": 132.7}, "sites": [["Al", "2a", 0, 0, 0], ["Al", "2a", 0.0951, 0, 0.6771], ["Al", "2a", 0.5158, 0, 0.004], ["Al", "4b", 0.2637, 0.2519, 0.5113], ["Al", "4b", 0.3422, 0.2446, 0.1726], ["B", "2a", 0.5887, 0, 0.6741], ["N", "2a", 0.3235, 0, 0.0039], ["N", "2a", 0.4203, 0, 0.6709], ["N", "2a", 0.7938, 0, 0.9766], ["N", "2a", 0.9055, 0, 0.6749], ["N", "4b", 0.0727, 0.2707, 0.5221], ["N", "4b", 0.1504, 0.2458, 0.1743]], "relaxed_in": "r²SCAN", "starting_structure": "an ordered model of a disordered alloy, made by putting other elements into a structure from the Materials Project or the Crystallography Open Database and relaxing it with the learned potential PET-OMat"}, "values": {"host_band_gap_eV": 5.06, "stable_charges": [1, 0, -1, -3], "transition_levels": [{"charges": "+1/0", "above_valence_band_eV": 3.75, "below_conduction_band_eV": 1.3}, {"charges": "0/-1", "above_valence_band_eV": 4.11, "below_conduction_band_eV": 0.95}, {"charges": "-1/-3", "above_valence_band_eV": 5.03, "below_conduction_band_eV": 0.03}], "capture_of_a_carrier": {"charge_before": 0, "captures": "hole", "zero_phonon_line_eV": 3.75, "relaxation_energy_eV": 1.09, "mean_phonon_energy_meV": 82, "huang_rhys_factor": 13.3, "classical_barrier_to_nonradiative_capture_eV": 1.63, "emission_peak_if_radiative_eV": 2.66, "emission_width_at_300_K_eV": 0.73}}, "ground_state": {"method": "r²SCAN", "program": "our DFT code", "energy_above_hull_meV_per_atom": 136, "magnetic_order": "none"}, "notes_on_the_results": {"notes": ["Charges from +1 to −3 were calculated, in a supercell of 96 atoms whose images lie 9.8 Å apart. There, at one mean-value k-point, away from Γ, VASP relaxed 78 defect structures with PBEsol, and then, with r²SCAN, the best at each charge that the defect held. A relaxation stops, often at its first step in the second functional, once it is predicted to gain under 4 meV more in the first or 8 meV in the second, and that gain is counted. One that runs out of steps may have up to 50 meV left. The size correction (after Kumagai and Oba) uses a static permittivity of 8.9 to 9.6 by axis. Each of three sites of Al had its own search through the charges. The numbers here are for the site Al5, on which the defect costs least in r²SCAN, to within 0.05 eV, at a charge of 0. Of the five sites that Al has, only three were calculated.", "VASP then relaxed the perfect cell and five of the defect's structures in HSE06, on the same lattice. The perfect cell's atoms moved by up to 0.01 Å, which gained 0.01 eV, and the defect's structures were given the same moves beforehand. The valence-band top is the perfect cell's highest level, moved by r²SCAN's step from its k-point to the true top. The gap of 5.06 eV is HSE06's by our DFT code on r²SCAN's structure, less the 0.03 eV by which relaxing narrowed it at the cell's k-point.", "With r²SCAN, VASP also relaxed the states that are stable or nearly so in a larger supercell, of 240 atoms whose images lie 14.4 Å apart, and corrected them likewise. That changed their energies by −0.04 eV at +1, −0.03 eV at 0, +0.01 eV at −1, +0.10 eV at −2 and +0.17 eV at −3. HSE06 wasn't run in that cell, and its energies at those charges are given the same changes.", "As the Fermi level rises through the gap, the defect's charge goes from +1 to 0, then −1, then −3. (+1/0) lies 3.75 eV above the valence-band top and 1.30 eV below the conduction-band bottom. (0/−1) lies 4.11 eV above the valence-band top and 0.95 eV below the conduction-band bottom. (−1/−3) lies 5.03 eV above the valence-band top and 0.03 eV below the conduction-band bottom. It takes more than one electron at once (negative U), and there the charge −2 lies 0.19 eV higher.", "Counting from the valence-band top, the study from r²SCAN's energies, in HSE06's gap of 5.09 eV on r²SCAN's structure, has (+1/0) at 3.86 eV; (0/−1) at 4.28 eV.", "At a charge of +1, it has 4 N at 1.98 to 2.05 Å, where Al had 4 N at 1.85 to 1.93 Å. At a charge of 0, with one unpaired electron and 47% of the atoms' spin on one Hf, it has 4 N at 2.03 to 2.08 Å, where Al had 4 N at 1.85 to 1.93 Å. At a charge of −1, it has 4 N at 2.06 to 2.11 Å, where Al had 4 N at 1.85 to 1.93 Å. At a charge of −3, it has 4 N at 2.04 to 2.10 Å, where Al had 4 N at 1.85 to 1.93 Å.", "The defect's own relaxation in HSE06 gained 0.00 eV at +1, 0.03 eV at 0, 0.01 eV at −1, 0.01 eV at −2 and 0.02 eV at −3.", "At a charge of 0 the defect can capture a hole from the valence-band top, which frees 3.75 eV. The atoms then move, by 1.7 amu^½ Å in mass-weighted distance, and give 1.09 eV to phonons, so the emission peaks at 2.66 eV. Of that relaxation, 0.25 eV is the correction for the cell's size, mostly for the ions' polarisation beyond it. The motion and its forces are only those within the cell. By the forces that set off that motion, the phonons' mean energy is 82 meV, and so the Huang–Rhys factor is 13. That makes the band 0.70 eV wide at half its height in the cold, and 0.73 eV at 300 K. The two states' parabolas cross 1.6 eV up, which is the classical barrier to capture without light. Any error in HSE06's gap passes into these energies. Stiff modes rule the phonons' mean energy, so the Huang–Rhys factor is a lower bound. This isn't the light of a transition within Hf's own d or f shells, which wasn't calculated. In our one test, HSE06 put the emission of C in GaN 0.6 eV too low.", "Where Hf has a partly filled d or f shell, its levels are less sure, since its starting structures and spins come from semilocal functionals, and a hybrid too can misplace such a shell. That near the conduction-band bottom, and at so high a charge, (−1/−3) may not lie in the gap at all, given the error of the correction for the cell's size.", "The levels on the other sites are only for information, and are from r²SCAN's energies in the first supercell, counted from HSE06's valence-band top. On Al3 it costs 0.23 eV more in mid-gap, and has (+1/−1) unsettled at 4.48 eV. On Al4 it costs 0.23 eV more in mid-gap, and has (+1/0) at 4.01 eV; (0/−1) at 4.37 eV. So a lower state on another site may have been missed.", "In the study in r²SCAN, the last electron at a charge of −3 is bound hardly more deeply, if at all, than one that traps itself in the perfect crystal, which gains perhaps 0.32 eV with its self-interaction avoided. So it may belong or pass to the host, and that charge may not be stable. HSE06 often makes so wide a gap too narrow, by a few tenths of an eV or, in the widest, by over 2 eV, so levels may lie further from one edge or both than is given, and one just inside the true gap may be missed.", "The functionals r²SCAN, HSE06 and DD-RSH-CAM agree that this defect can turn positive (a donor level) or negative (an acceptor level), but not on its charges: in r²SCAN it is stable at a charge of +1, 0 and −1; in HSE06 and DD-RSH-CAM at +1, 0, −1 and −3. A level counts here however deep it is, and needn't dope the crystal. Of the levels that can be compared, (0/−1) differs most: r²SCAN, HSE06 and DD-RSH-CAM put it 84%, 81% and 80% of the way up their gaps, and differ by 4% of the gap. These results aren't independent: each hybrid starts from r²SCAN's structures and spins and tries no other charge, and r²SCAN takes HSE06's band edges.", "Across a series of dopants on Al's site in this crystal, r²SCAN, HSE06 and DD-RSH-CAM agree on the trend of the levels that all three give as values. Among 6 dopants, 19 pairs of those levels have the same charges and lie at least 5% of the gap apart in some functional, and all three put 19 of these pairs in the same order. That leaves out any level that one of them doesn't settle, on which they may agree less. On whether a dopant can turn positive, negative, both or neither anywhere in the gap, they agree for 6 of the 6 whose stable charges all three give."]}, "run_times": {"this_property": ["Our DFT code, r²SCAN single point (16 atoms, 4×4×4 k-mesh): 10 s on 4 vCPUs (AMD EPYC).", "Our DFT code, HSE06 single point (16 atoms, 32 k-points): 18 s on 16 vCPUs (AMD EPYC).", "Our DFT code, r²SCAN single point with band energies (16 atoms, 108 k-points, bands at 4 k-points): 11 s on 4 vCPUs (AMD EPYC).", "Our DFT code, r²SCAN DFPT Γ-point phonons, permittivity and Born charges with their ground state (16 atoms, 4×4×4 k-mesh, further k-points of its own for the field's response): 24 s on 16 vCPUs (AMD EPYC).", "pydefect, finite-size charge corrections, 97 runs: 2 to 5 s each on 4 vCPUs, summing to 4.7 min.", "Its runs, timed or not, include those on the perfect crystal, and the semilocal search for the defect's structures."]}}